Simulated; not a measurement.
{"formula": "Sc3Fe4Ge4", "space_group": "Immm", "property": "altermagnetism and spin splitting", "method": {"name": "r²SCAN", "program": "dft", "known_error": "Its classing of a given order agreed with a second analysis for all 137 antiferromagnets in our tests, so it is as sure as the calculated order and structure."}, "notes": ["The remaining notes are on the crystal's structure and ground state.", "r²SCAN puts the magnetic metals Cr, Fe and Co too low in energy beside many of their compounds, so one that has been made can seem unstable, most of all where that element is among its competing phases.", "r²SCAN can give a metal moments that are too large, or that the real one lacks, and can choose the wrong order."], "caution": "The crystal's structure or ground state is in some doubt; see the notes after the results.", "values": {"is_altermagnet": false, "largest_spin_moment_within_a_sphere_μB": 2.55, "best_other_order_less_best_altermagnet_meV_per_magnetic_atom": -128}, "structure": {"cell": {"a": 4.028, "b": 6.714, "c": 12.929}, "sites": [["Sc", "2a", 0, 0, 0], ["Sc", "4j", 0.5, 0, 0.375], ["Fe", "8l", 0, 0.3198, 0.6764], ["Ge", "4h", 0, 0.1966, 0.5], ["Ge", "4i", 0, 0, 0.2249]], "relaxed_in": "r²SCAN", "starting_structure": "a calculated one, made by putting other elements into a structure from the Materials Project or the Crystallography Open Database and relaxing it with the learned potential PET-OMat"}, "ground_state": {"method": "r²SCAN", "program": "dft", "energy_above_hull_meV_per_atom": 27, "magnetic_order": "antiferromagnetic"}, "notes_on_the_results": {"notes": ["In the calculated order, spins are parallel out to 2.42 Å, and opposed in half of the Fe–Fe pairs at 2.93 Å and in all at 4.03 Å. The real crystal's pattern can be another.", "It isn't an altermagnet, since a translation takes one spin's atoms to the other's, which makes the two spins' bands the same at every k-point. Of the orders that were searched, the best altermagnet lies 128 meV per Fe higher. That compares the best order of each sort on the structure and k-points of the search's rougher runs, and so leaves out what each gains by relaxing.", "The remaining notes are on the crystal's structure and ground state.", "In its magnetic order, a distortion shifts atoms by up to 0.01 Å, which is averaged out in the structure that is given."]}}